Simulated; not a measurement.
{"formula": "LaSc2Mg", "space_group": "P4mm", "property": "optical response and colour of a metal", "method": {"name": "r²SCAN", "program": "dft", "known_error": "In our tests on 21 metals, its reflectance near 633 nm missed the measured one by 4 percentage points in the median, but by 19 to 28 in copper, TiN and AuAl₂, and in an earlier test by 38 in VN."}, "notes": ["The spectrum is that of independent particles, without local fields or spin–orbit coupling. The free electrons' damping isn't calculated, but taken as 0.1 eV. The transitions between bands are smeared by 0.1 eV, and their lifetimes, which would smooth peaks and dips, are left out.", "A reflectance is a flat surface's at normal incidence, and the colour is that of its mirror reflection in daylight. They and ε are means over polarisations. The film is free-standing and has that mean ε, and the sunlight is AM1.5G. The sphere is far smaller than the wavelength, and a value for a range is a mean over photon energy. The dip is the lowest clear local minimum from 390 to 750 nm, and its place is only rough.", "These are the figures of the magnetic order that is given, and can change much with that order. The plasma energy and colour can be far off if the moments are false. r²SCAN misplaces the f levels of La, so the transitions from or to them are unreliable.", "The lowest plasmon is taken as the first energy at which ε₁ rises through zero with an ε₂ under 2, or under 5 if that zero is sharp. The strongest peak of energy loss can lie far higher. Over 8 eV ε₁ often grazes zero, so the plasmon can be many eV wide, and another zero could have counted. Its energy hasn't been tested against measurement.", "The remaining notes are on the crystal's structure and ground state.", "r²SCAN can give a metal moments that are too large, or that the real one lacks, and can choose the wrong order."], "caution": "The crystal's structure or ground state is in some doubt; see the notes after the results.", "values": {"unscreened_plasma_energy_of_free_electrons_eV": 2.88, "least_unscreened_plasma_energy_over_polarisations_eV": 1.67, "polarisation_of_plasmon_and_onset": "across c", "lowest_plasmon_eV": 11.42, "interband_onset_eV": null, "reflectance_percent": {"450 nm": 61, "550 nm": 59, "633 nm": 63, "650 nm": 64}, "permittivity_at_633_nm": {"ε1": -8.4, "ε2": 17}, "dip_in_reflectance": {"wavelength_nm": 540, "reflectance_percent": 58}, "interband_ε2": {"0.5 eV": 81, "0.75 eV": 53, "1 eV": 44, "1.25 eV": 30, "1.5 eV": 25, "2 eV": 17, "3 eV": 7.3, "5 eV": 4.8}, "plasmonic_quality_−ε1/ε2_at_633_nm": 0.48, "colour_CIELAB": {"L*": 82, "a*": 1, "b*": 0, "C*": 1}, "sunlight_absorbed_by_an_opaque_piece_percent": 36, "daylight_through_a_10_nm_film_percent": 27, "width_of_hyperbolic_range_eV": 0.0, "absorption_of_a_small_sphere_in_water_um2_per_um3": {"400 to 700 nm": 22, "700 to 1350 nm": 4.9}, "mean_interband_ε2_from_800_to_2500_nm": 44}, "structure": {"cell": {"a": 3.439, "c": 9.383}, "sites": [["La", "1a", 0, 0, 0], ["Sc", "1a", 0, 0, 0.4919], ["Sc", "1b", 0.5, 0.5, 0.717], ["Mg", "1b", 0.5, 0.5, 0.2702]], "relaxed_in": "r²SCAN", "starting_structure": "a calculated one from the Alexandria database"}, "ground_state": {"method": "r²SCAN", "program": "dft", "energy_above_hull_meV_per_atom": 72, "magnetic_order": "ferromagnetic", "kind_of_order_is_decided_in_this_method": false}, "notes_on_the_results": {"notes": ["The free electrons' plasma energy is 2.88 eV (3.3 across c and 1.7 along c). The plasmon is given for light polarised across c, where the crystal conducts best. With the transitions between bands, the lowest plasmon lies at 11.42 eV, where that polarisation's ε₁ rises through zero and ε₂, with the free electrons' part, is 0.32.", "For light polarised across c, the ε₂ of the transitions between bands is already over 1 at 0.3 eV, the lowest energy that is looked at, so no onset is given. A clear window, in which it stays under 1 just above the plasmon, is looked for only where the plasmon lies under 5 eV.", "At 633 nm, depending on the polarisation, it reflects 62% across c and 66% along c, a contrast of 4 points.", "The absorption of a small sphere of it in water has no strong, clear peak between 0.5 and 5 eV, but rises to 89 μm² per μm³ by 5 eV. The sphere's plasmon needs ε₁ near −3.5 and a small ε₂.", "From 0.3 eV, the lowest energy that is looked at, to 0.95 eV, ε₁ is negative for one polarisation and positive for another. But to count as hyperbolic it has to be larger in size than ε₂ in both, and no such range is 0.05 eV wide. Within that stretch it comes nearest at 0.46 eV, where ε is −21 + 100i across c and 19 + 90i along c.", "The remaining notes are on the crystal's structure and ground state.", "The magnetic order is undecided, since the lowest states are too close to rank with confidence."]}, "run_times": {"this_property": ["r²SCAN single point with independent-particle optics (4 atoms, 1,936 k-points, 484-point k-mesh for the optics, 77 bands, k·p interpolation between the k-points, spin-polarised): 2.0 min on 4 vCPUs (AMD EPYC)."]}}